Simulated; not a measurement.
{"title": "A matched pair for the selective deposition of Ru: RuCp₂, with no inhibitor, on Cu(100) and on SiO₂", "precursor": "RuCp₂ [bis(cyclopentadienyl)ruthenium]", "co-reactant": "H₂ [hydrogen]", "series": ["Selective deposition: RuCp₂ [bis(cyclopentadienyl)ruthenium], with no inhibitor, on two surfaces. The first is each member in turn, and the second is amorphous SiO₂ with 4.1 OH per nm²", "Selective deposition: each precursor, with no inhibitor, on two surfaces. The first is bare Cu(100), and the second is amorphous SiO₂ with 4.1 OH per nm²"], "method": "Plane-wave PAW DFT, on periodic slabs. Learned potentials quenched any glass and proposed the poses and paths, and r²SCAN+rVV10 refined the lowest, so it gives the structures, bond lengths and charges. The other functionals' energies are single points on those structures, with hybrids only where the slab has a gap. A lower pose or path may exist, and only a few sorts of first reaction were searched.", "known_errors": "Such calculations failed our test of whether they predict a measured selectivity. A kinetic rule, which we fixed beforehand, turned their energies into a call of growth on one surface, on the other, or with no selectivity. It was right for 22 of 50 published cases (44%), where always saying “no selectivity” is right for 25. Of the 25 selective cases it got 6 and had 3 backwards, and it called 9 of the other 25 selective. Where all the functionals agreed it was right for 19 of 38. On 24 further cases it got 11, as does that same guess. This tests the slabs, the energies and that rule together, and says nothing of any one energy's accuracy. The simpler comparisons of rates that are given here weren't tested themselves, and neither they nor the methods' agreement should be read as a forecast of whether or where a film grows. Each surface is one small, ideal patch, which is taken to stay as it is. A rate is that of the most reactive site that was found, however scarce, so a face with few such sites can seem as reactive as one with many. Steps, grain boundaries, dirt, later reactions, the precursor's decomposition in the gas and the growth of nuclei are left out, so a ratio of first steps' rates isn't a film's selectivity. This method's transition states missed our check against measurements: r²SCAN+rVV10 put 18 of 19, mostly of small molecules on silicon and metals, lower against the gas than experiments do, and was off by 0.38 eV on average (76% of their mean size, or 3.7 decades in a rate at 250 °C), and rev-vdW-DF2 by 0.30 eV (59%). A second check judged r²SCAN+rVV10's mean errors by pass marks that we fixed beforehand. Its measurements are mostly of small molecules, and its desorptions mostly of weakly bound ones, near 200 K. The 55 free-energy barriers to desorption from metals were 22% off, mostly too high, which passes, but is no better than guessing one value for all (rev-vdW-DF2 was 30% off, mostly too low, and misses). Without Au and Ag r²SCAN+rVV10's error is 32%, which would miss. The 31 on bare oxides and graphite were 18% off, which passes (rev-vdW-DF2 was 29% off, and misses). The 20 prefactors of desorption were 1.5 decades off, mostly too high, which only just passes, but is no better than guessing one value for all. The 16 free-energy barriers to a first reaction on metals were 26% off, mostly too low, which misses (rev-vdW-DF2 was 26% off, mostly too low, and misses). The 14 free-energy barriers to a layer's decomposition on metals were 51% off, mostly too high, which misses, and is no better than guessing one value for all (rev-vdW-DF2 was 50% off, and misses). The worst was four times too high, in a perfect layer that left its fragments no free site, and 3 more layers gave no value. The 10 chances that a precursor reacts at a collision were 4.2 decades off, too high in 8, which misses, and is no better than guessing one value for all (rev-vdW-DF2 was 4.0 decades off, too high in 8, and misses). About half of those references are our estimates from the dose that saturates a face, whereas the calculation is for its best site. The 12 chances that H₂ or CH₄ reacts at a collision with a metal were 1.6 decades off, too high in 12, which passes (rev-vdW-DF2 was 1.0 decades off, too high in 10, and passes). The 43 full layers' densities were 27% off, which misses. On metals the outcome was right for 42 of 43 molecules that react on heating, and 18 of 27 that leave whole, which misses. Another 5 of its slowest cases hadn't ended. No rate was checked for a precursor of Mo, Ru or Hf, on a native oxide, or for any precursor on a layer. The SiO₂ slab isn't in its lowest form. The values here count from the slab as it was prepared, unless they say otherwise.", "definitions": "Energies are electronic ones, in eV, with no zero-point term. A binding energy, a top and a reaction energy count from the surface and the molecule apart, and are negative where they lie lower. A reaction's top is its highest saddle, or what stands in for one, and its products may lie higher still. Its barrier is that top above the whole molecule's bound state, as it's given. No barrier was searched between that state and the gas or a path's start, so the desorption barrier is taken as the binding's size. A reaction's values are those of the site where its path was followed, and its product may lie lower at another. A table of the fastest reaction's rates takes each method's own fastest at each temperature. A star marks what is bound to the surface, and ·H a molecule or ligand that has taken up a hydrogen.", "rates": {"about": "Rates are by transition-state theory, from each named method's energies on r²SCAN+rVV10's structures, with a value for each temperature. The spread is the range of the methods' logarithms. rev-vdW-DF2 and optB88-vdW are close kin, so their agreement shows little. Gases are ideal, with their translation, rigid rotation, symmetry number and spin. Calculated vibrations are r²SCAN+rVV10's harmonic ones, of the whole molecule and of the surface's light atoms that it engages. A small imaginary one counts as real, and any under 50 cm⁻¹ is raised to that. Estimated vibrations come from a rule of ours, which turns a gas's rigid motions into soft vibrations and is fitted to calculated ones, so their prefactors are only typical ones. On 919 calculated states, most of them outside that fit, it misses the free energy's thermal part by 12% on average (about 13-fold in a rate at 280 °C), and by far more with bulky ligands, so it's shifted to match a like calculated state where there is one. Every site is taken to cover 0.2 nm², to match the calculated one, to ignore its neighbours and to trap each molecule that strikes it while it's empty. Desorption follows from that by detailed balance. “At once” marks a constant over kT/h, about 10¹³ s⁻¹, where this theory fails and no spread is given. A reaction's rate is how fast an unreacted site is converted for good, if that were its only reaction. A product can fall back until its by-product leaves, or until a further step uses it up, which is assumed to take a second. Only the time that a site spends unreacted is counted, so a rate can exceed that step's. An H atom that splits off an arriving molecule on a metal is assumed not to return. The rate includes the wait for a molecule, so it can't exceed the collisions, and methods that all reach that limit may still differ on the barrier. Tunnelling, other conformers and a weakly bound molecule's free gliding are left out, so the spread isn't the whole error. These are single steps on an ideal face, and not rates of growth.", "celsius": [150, 250, 350], "pressures_Pa": {"precursor": 10, "co-reactant": 100}}, "surfaces": {"Cu(100)": {"is": "bare Cu(100)", "work_function_eV": {"r²SCAN+rVV10": 4.66}}, "SiO₂": {"is": "amorphous SiO₂ with 4.1 OH per nm²", "note": "This is one patch of 1.5 nm² of one glass, whose sites differ from each other and from other patches'. It has strained small rings, and hollows about 5 Å deep.", "slab's_band_edges_from_the_vacuum_eV": {"r²SCAN+rVV10": {"highest_filled": -8.15, "lowest_empty": -1.93}, "HSE06-D3(BJ)": {"highest_filled": -9.09, "lowest_empty": -1.75}}}}, "co_reactant_on_the_clean_surface": {"Cu(100)": {"whole_molecule": {"shortest_distances_Å": {"its H to the face's Cu": 1.81}, "its_most_stretched_bond": "H–H, by 6%", "bader_charge_of_the_bound_molecule_e": -0.02, "binding_energy_eV": {"r²SCAN+rVV10": -0.08, "rev-vdW-DF2": 0.05, "optB88-vdW": 0.08, "spread": "0.16 eV"}, "vibrations": "calculated", "desorption": {"log10_rate_constant_per_second": {"r²SCAN+rVV10": ["at once", "at once", "at once"], "rev-vdW-DF2": ["at once", "at once", "at once"], "optB88-vdW": ["at once", "at once", "at once"]}}}, "fastest_reaction_by_r²SCAN+rVV10_at_250_C": {"equation": "H₂ → H* + H*", "doubts": ["Some of these results are doubtful; see the notes after them."], "sort": "scission of its H–H bond", "lengths_at_its_top_Å": {"H–H, parting": 1.08}, "bader_charge_of_the_gas's_atoms_at_its_end_e": -0.6, "barrier_eV": {"r²SCAN+rVV10": 0.32, "rev-vdW-DF2": 0.39, "optB88-vdW": 0.46, "spread": "0.14 eV (44%)"}, "top_eV": {"r²SCAN+rVV10": 0.23, "rev-vdW-DF2": 0.44, "optB88-vdW": 0.54, "spread": "0.31 eV (135%)"}, "reaction_energy_eV": {"r²SCAN+rVV10": -0.64, "rev-vdW-DF2": -0.31, "optB88-vdW": -0.18, "spread": "0.46 eV (72%)"}, "vibrations": "calculated", "log10_prefactor_per_second_at_250_C": 12.0, "notes_on_the_results": {"doubts": ["By r²SCAN+rVV10 at 250 °C its H could return within a second, so its rate holds only if that H is carried off."]}}, "log10_rate_of_the_fastest_reaction_per_site_per_second": {"r²SCAN+rVV10": [1.9, 2.3, 2.5], "rev-vdW-DF2": [-0.6, 0.2, 0.9], "optB88-vdW": [-1.8, -0.7, 0.1], "spread": [3.7, 3.0, 2.4]}}}, "co_reactant_on_what_the_precursor_leaves_at_250_C": {"SiO₂": {"the_fragment": "It's the product of O–H* + RuCp₂ → O–Ru(C₅H₅)* + CpH. The fragment is taken as given. An atom that is called the face's may be the fragment's.", "cell": "1.45 nm², 111 atoms before the gas, 1×1 k-points and 540 eV", "whole_molecule": {"shortest_distances_Å": {"its H to the face's Ru": 1.76}, "its_most_stretched_bond": "H–H, by 13%", "bader_charge_of_the_bound_molecule_e": -0.02, "binding_energy_eV": {"r²SCAN+rVV10": -0.39, "rev-vdW-DF2": -0.32, "optB88-vdW": -0.32, "HSE06-D3(BJ)": -0.38, "ωB97M-V": -0.4, "spread": "0.08 eV (21%)"}, "vibrations": "calculated", "desorption": {"log10_prefactor_per_second_at_250_C": 15.2, "log10_rate_constant_per_second": {"r²SCAN+rVV10": [11.8, 12.4, 12.9], "rev-vdW-DF2": [12.6, "at once", "at once"], "optB88-vdW": [12.6, "at once", "at once"], "HSE06-D3(BJ)": [11.9, 12.5, 13.0], "ωB97M-V": [11.7, 12.3, 12.8], "spread": [0.9, null, null]}}}, "fastest_reaction_by_r²SCAN+rVV10_at_250_C": {"equation": "Ru(C₅H₅)* + H₂ → RuH* + CpH", "doubts": ["Some of these results are doubtful; see the notes after them."], "sort": "transfer of its hydrogen to the fragment's C₅H₅", "lengths_at_its_top_Å": {"H–H, parting": 3.1, "H–C, forming": 1.1, "Ru–H, forming": 1.58}, "barrier_eV": {"r²SCAN+rVV10": 1.33, "rev-vdW-DF2": 1.29, "optB88-vdW": 1.24, "HSE06-D3(BJ)": 1.42, "ωB97M-V": 1.52, "spread": "0.28 eV (21%)"}, "top_eV": {"r²SCAN+rVV10": 0.94, "rev-vdW-DF2": 0.97, "optB88-vdW": 0.92, "HSE06-D3(BJ)": 1.04, "ωB97M-V": 1.13, "spread": "0.21 eV (22%)"}, "reaction_energy_with_the_by_product_in_the_gas_eV": {"r²SCAN+rVV10": 4.0, "rev-vdW-DF2": 4.14, "optB88-vdW": 4.1, "HSE06-D3(BJ)": 3.87, "ωB97M-V": 3.74, "spread": "0.40 eV (10%)"}, "the_same_with_the_product_settled_to_a_lower_form_which_the_rates_do_not_use_eV": {"r²SCAN+rVV10": 2.6, "rev-vdW-DF2": 2.95, "optB88-vdW": 2.92, "HSE06-D3(BJ)": 2.49, "ωB97M-V": 2.49, "spread": "0.46 eV (18%)"}, "desorption_barrier_of_the_by_product_eV": {"r²SCAN+rVV10": 4.0, "rev-vdW-DF2": 4.05, "optB88-vdW": 4.04, "HSE06-D3(BJ)": 3.75, "ωB97M-V": 3.51, "spread": "0.54 eV (14%)"}, "vibrations": "calculated", "log10_prefactor_per_second_at_250_C": 12.4, "notes_on_the_results": {"doubts": ["By r²SCAN+rVV10 at 250 °C its product mostly falls back, so its rate rests on the assumed further step, and would be higher if that is quicker.", "Another proposed path, which might be lower, came to nothing in DFT."]}}, "log10_rate_of_the_fastest_reaction_per_site_per_second": {"r²SCAN+rVV10": [-12.3, -11.9, -11.7], "rev-vdW-DF2": [-13.2, -12.7, -12.3], "optB88-vdW": [-12.9, -12.4, -12.1], "HSE06-D3(BJ)": [-13.6, -12.9, -12.5], "ωB97M-V": [-15.0, -14.1, -13.5], "spread": [2.7, 2.2, 1.8]}, "other_reactions": [{"equation": "Ru(C₅H₅)* + H₂ → RuH(C₅H₅)* + H*, with that H on an atom that held the fragment", "r²SCAN+rVV10": {"top_eV": 0.51, "reaction_energy_eV": 0.4}, "notes_on_the_results": {"doubts": ["At 250 °C its product mostly falls back."]}}]}}, "comparison": {"about": "These are calculated steps on ideal slabs, and no forecast of whether or where a film grows, even where the methods agree. A rule that we built on such steps called 22 of 50 published cases of selective deposition rightly (44%), where always saying “no selectivity” gets 25. What follows comes from the same states as the rates above. The precursor's uptake is how often an empty site gains it for at least a second. Where the bound molecule stays that long, every collision is assumed to count, less any that a calculated saddle before that state turns back. Otherwise it's the collisions times the chance of its likeliest reaction that leaves its central atom there. It has a range where a product can fall back or carry that atom off, or where the whole molecule, if it ignored its neighbours, would fill most sites but leaves within a second, as the further step that uses that state up takes a second or no time. Where r²SCAN+rVV10 has a by-product leave within that second, its calculated exit is the further step, and gives no range.", "log10_of_the_precursor's_uptake_on_Cu(100)_over_that_on_SiO₂": {"r²SCAN+rVV10": ["12.3 to 17.2", 14.2, "9.6 to 12.2"], "rev-vdW-DF2": ["9.1 to 13.4", "8.5 to 11.1", "6.2 to 8.8"], "optB88-vdW": ["5.7 to 10.4", "6.6 to 9.1", "4.3 to 7.1"], "spread": [6.8, 7.6, 5.3]}, "at_250_C": "By r²SCAN+rVV10, on Cu(100) the precursor is taken up by reacting (RuCp₂ → Ru(C₅H₅)* + C₅H₅* (one of its paths)), at about 10^4 s⁻¹. On Cu(100) part of that reaction's way has no calculated top, so the rate may be too high. On SiO₂ the precursor is taken up by reacting (O–H* + RuCp₂ → O–Ru(C₅H₅)* + CpH), at under 10^-10 s⁻¹. Its calculated uptake is at least tenfold faster on Cu(100) by all 3 methods."}, "run_times": {"about": "Measured hours of all the calculations that this pair draws on, most of which other records share. A card is a GPU.", "programs": ["dft", "dft", "PET-MAD-S 1.6.0", "dft-python", "simple-dftd3 1.7"], "r²SCAN+rVV10": {"core_hours": 1182.98}, "rev-vdW-DF2": {"core_hours": 45.37}, "optB88-vdW": {"core_hours": 39.52}, "HSE06-D3(BJ)": {"core_hours": 29.04, "card_hours": 0.06}, "ωB97M-V": {"core_hours": 95.82, "card_hours": 0.15}, "searches, and other runs": {"core_hours": 256.97, "card_hours": 0.12}}}